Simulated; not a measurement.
{"formula": "Ba5Zr2N6", "space_group": "C2/c", "property": "relaxed structure and formation energy", "method": {"name": "r²SCAN", "program": "dft", "known_error": "On compounds other than oxides and halides in our tests, it missed measured formation enthalpies by 0.06 eV per atom and volumes by 1.6% on average. Its competing phases and elements may have used any of our builds. Put on one zero, their energies agreed within 0.13 meV per atom in nine of ten, but about one magnetic run in fifty ended in another state."}, "notes": ["The hull is built from a list of measured and predicted phases of these elements, in the same method. Most of those were relaxed by a learned potential and then loosely by DFT, which in a few left the potential's cell as it was.", "In our tests the cohesive energies of 22 transition metals missed by 0.4 eV per atom on average, and a compound carries its elements' errors in proportion.", "A label such as Ba1 counts that element's sites, in the structure's order.", "The formation energy is relative to bcc Ba, ω-Zr (lower in r²SCAN than its usual form) and N₂ molecules.", "The gap in r²SCAN is typically 20 to 30% too narrow, by our tests."], "structure": {"cell": {"a": 11.22, "b": 7.397, "c": 14.909, "beta": 96.22}, "sites": [["Ba", "4e", 0, 0.0927, 0.25], ["Ba", "8f", 0.038, 0.2282, 0.9786], ["Ba", "8f", 0.1543, 0.4501, 0.7052], ["Zr", "8f", 0.2237, 0.3762, 0.4224], ["N", "8f", 0.0585, 0.4842, 0.3793], ["N", "8f", 0.1439, 0.0974, 0.6623], ["N", "8f", 0.199, 0.0968, 0.4429]], "relaxed_in": "r²SCAN", "before_relaxation": {"source": "a calculated one from the Materials Project", "space_group": "C2/c", "cell": {"a": 11.321, "b": 7.537, "c": 14.999, "beta": 96.3}, "sites": [["Ba", "4e", 0, 0.0922, 0.25], ["Ba", "8f", 0.0373, 0.2292, 0.9791], ["Ba", "8f", 0.1547, 0.4472, 0.706], ["Zr", "8f", 0.2239, 0.3761, 0.4227], ["N", "8f", 0.0589, 0.4851, 0.3794], ["N", "8f", 0.1442, 0.0986, 0.6628], ["N", "8f", 0.197, 0.1001, 0.4423]]}}, "values": {"formation_energy_eV_per_atom": -1.095, "energy_above_hull_meV_per_atom": 91, "cohesive_energy_eV_per_atom": 4.96, "band_gap_eV": 1.48, "gap_is_direct": true, "least_direct_gap_eV": 1.48, "density_g_per_cm3": 5.15, "volume_Å3_per_atom": 23.66, "magnetic_order": "none", "dimensions_of_bonding": 3, "is_polar": false, "nearest_neighbours_Å": {"Zr–N": 2.06, "Ba–N": 2.6}, "neighbours": {"Ba1": "6 N (2 at 2.60, 2 at 3.44 and 2 at 3.50 Å, the nearest two 114° apart)", "Ba2": "6 N (1 at 2.62, 4 at 2.93 to 3.17 and 1 at 3.74 Å), 2 Ba at 3.56 and 3.69 Å and 3 Zr (1 at 3.60, 1 at 3.62 and 1 at 3.74 Å) [2 more N at 4.00 to 4.09 Å]", "Ba3": "5 N at 2.62 to 3.04 Å", "Zr": "4 N (2 at 2.06 and 2 at 2.11 Å) and 1 Zr at 2.98 Å [ZrN₄, with angles of 90 to 122°]", "N1": "1 Zr at 2.06 Å and 5 Ba (2 at 2.62, 2 at 2.95 to 3.12 and 1 at 3.50 Å)", "N2": "1 Zr at 2.06 Å and 5 Ba (4 at 2.60 to 3.04 and 1 at 3.74 Å)", "N3": "2 Zr at 2.11 Å (90° apart) and 4 Ba at 2.91 to 3.44 Å"}, "shortest_distances_of_other_pairs_Å": {"Ba–Zr": 3.45}, "lowest_mixture_of_other_formulas": [{"formula": "BaZrN2", "space_group": "P4/nmm", "share_of_atoms": 0.615, "formation_energy_eV_per_atom": -1.534, "structure_is_from": "the Materials Project"}, {"formula": "Ba12N7", "space_group": "P2/m", "share_of_atoms": 0.344, "formation_energy_eV_per_atom": -0.624, "structure_is_from": "our own calculations"}, {"formula": "BaN2", "space_group": "C2/c", "share_of_atoms": 0.041, "formation_energy_eV_per_atom": -0.68, "structure_is_from": "the Materials Project"}], "energy_above_that_mixture_meV_per_atom": 91}, "notes_on_the_results": {"notes": ["DFT reaches this structure both by itself and after a learned potential has taken the relaxation's first steps. No distortion of lower symmetry was looked for, except any that an order of spins or orbitals brings, so the crystal may be unstable against one.", "Through its 6 N, Ba1 shares faces with 2 Ba, edges with 6 Ba and 2 Zr, and corners with 4 Ba (Ba–N–Ba 115 to 164°) and 4 Zr. Through its 6 N, Ba2 shares faces with 2 Ba, edges with 3 Ba and 3 Zr, and corners with 9 Ba (Ba–N–Ba 94 to 175°) and 2 Zr. Through its 5 N, Ba3 shares edges with 4 Ba and 2 Zr, and corners with 11 Ba (Ba–N–Ba 94 to 175°) and 2 Zr. Through its 4 N, Zr shares edges with 6 Ba and 1 Zr, and corners with 6 Ba.", "Another structure of this formula, one built by analogy with a form of Ba₅Ti₂N₆, in space group P-1, lies 83 meV per atom below the crystal. That structure has a formation energy of −1.178 eV per atom and 21.8 Å³ per atom, and is listed with 26 atoms in its primitive cell. On its own mesh of k-points, that structure's gap is 1.9 eV in r²SCAN.", "No moments survive from a start with parallel spins.", "The band gap is direct, at Γ."]}, "run_times": {"relaxation_and_ground_state": ["The learned potential PET-MAD, first guess at the structure, which DFT may not use (26 atoms): 15 s on 4 vCPUs (Intel Xeon).", "r²SCAN single point, 3 runs (26 atoms): from 16 s to 45 s (both of those: 18 k-points, spin-polarised) on 16 vCPUs (Intel Xeon), summing to 77 s.", "r²SCAN relaxation, 2 runs (26 atoms, 7 steps): 20 s (18 k-points) and 20 s (9 k-points) on 16 vCPUs (Intel Xeon).", "r²SCAN single point with band energies (26 atoms, 18 k-points, bands at 50 k-points): 25 s on 16 vCPUs (Intel Xeon).", "r²SCAN single point with band energies (26 atoms, 18 k-points, bands at 5 k-points): 28 s on 4 vCPUs (Intel Xeon).", "Together these used 41 vCPU-minutes."]}}